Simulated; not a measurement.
{"formula": "SrNiSi2O6", "space_group": "C2/c", "property": "phonon spectrum", "method": {"name": "harmonic phonons by finite displacements in r²SCAN+U", "program": "The DFT code for the forces and phonopy 4.13 for the interpolation, with our own scripts for the force constants and sums", "known_error": "In our tests of r²SCAN on magnetic insulators, mostly with a U, the highest optical frequency at Γ, without any longitudinal shift, was typically 1% from the measured one and at worst 35% (17 crystals), and the entropy, which lacks the spins' part, up to 22% too low (4)."}, "notes": ["The force constants are from frozen waves at 6 distinct wavevectors, on a superlattice that is at least 10 Å across.", "The LO–TO splitting is from Born charges and ε∞ found by perturbation theory with PBEsol+U, on the crystal as relaxed in PBEsol+U, with a U of 6.2 eV on Ni, so the longitudinal modes and the highest frequency are less sure than the rest.", "The optical frequencies at Γ are without the shift of the longitudinal modes.", "The sums over the modes are given whether or not the crystal survives to each temperature, and leave out anharmonicity, thermal expansion and the spins' part.", "An instability between the calculated wavevectors could be missed, as could a weak one to a uniform strain.", "The Debye temperature is that of a Debye spectrum with the same mean frequency, and can lie far from the usual one, which rests on the sound waves.", "The dispersion's lines are in the reciprocal axes of the conventional cell, and run from Γ up to the wave that doubles the primitive cell. A point with * is interpolated, which is least sure for the lowest branches, and can make a real mode imaginary. At ζ = 0 the longitudinal modes have their shift for that direction.", "Wavevectors q are in the reciprocal axes of the conventional cell.", "The remaining notes are on the crystal's structure and ground state.", "In our tests on oxides of divalent Mn or Ni, the gap in r²SCAN with a U was mostly too narrow, by up to 1.8 eV.", "r²SCAN+U can choose the wrong magnetic order, or give one to a crystal that really has none."], "values": {"has_imaginary_modes": false, "highest_frequency_cm-1": 1132, "optical_frequencies_at_gamma_cm-1": [72, 76, 132, 139, 160, 162, 178, 179, 190, 194, 196, 197, 223, 236, 241, 260, 267, 269, 275, 286, 305, 310, 332, 337, 346, 350, 356, 373, 381, 394, 406, 440, 441, 458, 490, 494, 499, 512, 515, 520, 534, 624, 658, 670, 700, 856, 856, 894, 894, 946, 958, 967, 995, 1019, 1025, 1025, 1035], "highest_longitudinal_frequency_at_gamma_cm-1": 1104, "frequencies_at_zone_boundary_cm-1": {"q = (1/2, 1/2, 0)": [63, 83, 91, 99, 117, 135, 140, 149, 155, 169, 172, 189, 193, 197, 211, 222, 237, 249, 252, 259, 272, 281, 289, 290, 319, 329, 335, 350, 356, 361, 375, 390, 392, 398, 437, 448, 471, 474, 498, 501, 507, 530, 532, 538, 634, 659, 680, 695, 856, 856, 894, 902, 959, 968, 970, 992, 1014, 1021, 1034, 1115], "q = (1/2, 1/2, 1/2)": [72, 88, 116, 120, 133, 136, 144, 158, 166, 179, 190, 194, 206, 207, 221, 230, 244, 253, 265, 266, 278, 306, 307, 309, 318, 331, 335, 338, 350, 355, 358, 362, 420, 420, 421, 432, 451, 462, 463, 471, 541, 546, 547, 560, 637, 641, 663, 669, 893, 901, 909, 922, 956, 957, 972, 973, 1017, 1020, 1034, 1061], "q = (0, 0, 1/2)": [73, 73, 106, 106, 127, 127, 133, 133, 176, 176, 201, 201, 209, 209, 220, 220, 246, 246, 273, 273, 299, 299, 306, 306, 326, 326, 330, 330, 353, 353, 363, 363, 409, 409, 425, 425, 447, 447, 490, 490, 536, 536, 566, 566, 643, 643, 660, 660, 896, 896, 929, 929, 947, 947, 978, 978, 1022, 1022, 1034, 1034], "q = (1, 0, 0)": [86, 92, 108, 120, 124, 138, 141, 145, 166, 168, 184, 189, 191, 201, 216, 219, 237, 245, 250, 255, 258, 274, 284, 302, 324, 333, 334, 348, 350, 369, 369, 386, 389, 413, 436, 444, 445, 484, 490, 502, 507, 516, 524, 562, 638, 666, 686, 687, 856, 856, 899, 903, 946, 955, 976, 998, 1007, 1008, 1040, 1132], "q = (1, 0, 1/2)": [96, 96, 125, 125, 144, 144, 162, 162, 176, 176, 188, 188, 194, 194, 231, 231, 243, 243, 268, 268, 287, 287, 314, 314, 322, 322, 335, 335, 338, 338, 374, 374, 421, 421, 432, 432, 443, 443, 476, 476, 540, 540, 554, 554, 625, 625, 676, 676, 897, 897, 910, 910, 953, 953, 977, 977, 1009, 1009, 1063, 1063]}, "dispersion_cm-1": {"(ζ, 0, 0)": {"ζ = 0": [0, 0, 0, 76, 97, 132, 139, 160, 162, 178, 179, 190, 196, 196, 197, 229, 236, 241, 260, 267, 275, 276, 305, 310, 332, 332, 337, 350, 354, 356, 373, 381, 394, 406, 440, 443, 458, 490, 494, 499, 512, 515, 520, 534, 640, 658, 670, 700, 856, 856, 894, 894, 958, 967, 976, 995, 1019, 1025, 1035, 1103], "ζ = 1/2*": [68, 70, 89, 101, 119, 125, 140, 149, 151, 178, 182, 186, 188, 201, 209, 233, 234, 243, 249, 254, 265, 278, 293, 318, 324, 329, 342, 347, 356, 363, 376, 384, 394, 403, 429, 443, 461, 491, 493, 496, 507, 510, 528, 549, 644, 658, 675, 696, 856, 856, 893, 901, 956, 968, 971, 991, 1011, 1013, 1041, 1120], "ζ = 1": [86, 92, 108, 120, 124, 138, 141, 145, 166, 168, 184, 189, 191, 201, 216, 219, 237, 245, 250, 255, 258, 274, 284, 302, 324, 333, 334, 348, 350, 369, 369, 386, 389, 413, 436, 444, 445, 484, 490, 502, 507, 516, 524, 562, 638, 666, 686, 687, 856, 856, 899, 903, 946, 955, 976, 998, 1007, 1008, 1040, 1132]}, "(0, ζ, 0)": {"ζ = 0": [0, 0, 0, 72, 76, 132, 139, 160, 162, 179, 179, 190, 194, 197, 217, 223, 236, 241, 267, 269, 272, 275, 286, 305, 310, 332, 337, 346, 356, 356, 373, 381, 393, 408, 440, 441, 470, 489, 494, 512, 515, 518, 534, 555, 624, 658, 675, 700, 856, 856, 894, 906, 946, 967, 975, 995, 1019, 1025, 1025, 1102], "ζ = 1/2*": [55, 72, 87, 104, 116, 130, 134, 152, 154, 171, 179, 186, 188, 199, 211, 223, 248, 249, 253, 263, 266, 281, 281, 296, 322, 326, 333, 345, 347, 365, 369, 390, 391, 408, 435, 455, 466, 472, 495, 503, 512, 522, 526, 558, 630, 663, 681, 694, 855, 856, 897, 905, 945, 963, 974, 999, 1014, 1018, 1033, 1116], "ζ = 1": [86, 92, 108, 120, 124, 138, 141, 145, 166, 168, 184, 189, 191, 201, 216, 219, 237, 245, 250, 255, 258, 274, 284, 302, 324, 333, 334, 348, 350, 369, 369, 386, 389, 413, 436, 444, 445, 484, 490, 502, 507, 516, 524, 562, 638, 666, 686, 687, 856, 856, 899, 903, 946, 955, 976, 998, 1007, 1008, 1040, 1132]}, "(0, 0, ζ)": {"ζ = 0": [0, 0, 0, 75, 76, 132, 139, 160, 162, 178, 179, 194, 196, 197, 197, 224, 236, 241, 260, 267, 269, 275, 298, 305, 310, 332, 337, 350, 351, 356, 373, 381, 394, 406, 440, 458, 489, 494, 499, 512, 515, 520, 534, 547, 624, 658, 670, 700, 856, 894, 894, 937, 948, 958, 967, 995, 1019, 1025, 1035, 1048], "ζ = 1/4*": [59, 60, 78, 82, 115, 133, 136, 153, 157, 169, 190, 192, 205, 222, 227, 229, 235, 255, 259, 263, 271, 277, 296, 308, 310, 325, 331, 339, 343, 362, 373, 391, 397, 405, 421, 452, 463, 482, 498, 500, 526, 527, 538, 562, 624, 654, 666, 688, 873, 897, 910, 937, 945, 959, 964, 990, 1021, 1023, 1030, 1044], "ζ = 1/2": [73, 73, 106, 106, 127, 127, 133, 133, 176, 176, 201, 201, 209, 209, 220, 220, 246, 246, 273, 273, 299, 299, 306, 306, 326, 326, 330, 330, 353, 353, 363, 363, 409, 409, 425, 425, 447, 447, 490, 490, 536, 536, 566, 566, 643, 643, 660, 660, 896, 896, 929, 929, 947, 947, 978, 978, 1022, 1022, 1034, 1034]}}, "density_of_states": {"bin_width_cm-1": 100, "percent_of_modes": [5, 16, 18, 16, 11, 8, 7, 0, 4, 9, 6, 1]}, "mean_frequency_cm-1": 457, "mean_frequency_by_element_cm-1": {"Sr": 147, "Ni": 216, "Si": 583, "O": 507}, "debye_temperature_of_the_mean_frequency_K": 876, "widest_gap_cm-1": 155, "branch_groups": [{"branches": 44, "range_cm-1": [0, 572], "kinetic_energy_percent": {"O": 58, "Si": 14, "Ni": 14, "Sr": 14}}, {"branches": 4, "range_cm-1": [616, 700], "kinetic_energy_percent": {"Si": 51, "O": 48}}, {"branches": 8, "range_cm-1": [855, 999], "kinetic_energy_percent": {"O": 77, "Si": 23}}, {"branches": 4, "range_cm-1": [1007, 1132], "kinetic_energy_percent": {"O": 55, "Si": 45}}], "zero_point_energy_meV_per_atom": 84.9, "vibrational_free_energy_meV_per_atom": {"50 K": 85, "100 K": 84, "200 K": 77, "298 K": 63, "600 K": -11, "1000 K": -161}, "vibrational_entropy_J_per_K_mol_atoms": {"50 K": 0.8, "100 K": 3.5, "200 K": 10.2, "298 K": 16.2, "600 K": 30.0, "1000 K": 41.7}, "isochoric_heat_capacity_J_per_K_mol_atoms": {"50 K": 2.0, "100 K": 6.4, "200 K": 13.0, "298 K": 16.9, "600 K": 22.0, "1000 K": 23.8}, "isochoric_specific_heat_at_298_K_J_per_g_K": 0.567, "mean_on_site_force_constant_N_per_m": {"Sr": 140, "Ni": 186, "Si": 719, "O": 316}, "rms_displacement_along_one_axis_at_298_K_Å": {"Sr": 0.082, "Ni": 0.068, "Si": 0.062, "O": 0.079}, "rms_displacement_along_one_axis_at_0_K_Å": {"Sr": 0.04, "Ni": 0.039, "Si": 0.04, "O": 0.054}, "rms_displacement_by_axis_at_298_K_Å": {"Sr": {"a": 0.1, "b": 0.069, "c": 0.082}, "Ni": {"a": 0.071, "b": 0.07, "c": 0.065}, "Si": {"a": 0.06, "b": 0.065, "c": 0.06}, "O": {"a": 0.081, "b": 0.081, "c": 0.077}}}, "structure": {"cell": {"a": 9.822, "b": 9.184, "c": 5.261, "beta": 104.9}, "sites": [["Sr", "4e", 0, 0.1992, 0.25], ["Ni", "4e", 0, 0.5921, 0.25], ["Si", "8f", 0.2166, 0.0909, 0.7892], ["O", "8f", 0.1145, 0.4215, 0.1361], ["O", "8f", 0.1463, 0.2461, 0.7085], ["O", "8f", 0.1531, 0.0151, 0.0226]], "relaxed_in": "r²SCAN+U (U = 2.4 eV on Ni)", "starting_structure": "a calculated one from the Open Quantum Materials Database"}, "ground_state": {"method": "r²SCAN+U", "program": "dft", "energy_above_hull_meV_per_atom": 0, "magnetic_order": "antiferromagnetic"}, "notes_on_the_results": {"notes": ["The zone's boundary is listed only where a wave doubles the cell. The softest mode there has 61% of its kinetic energy on Sr, 18% on O and 12% on Si. Sr moves furthest.", "The forces are those of its calculated antiferromagnetic order at 0 K."]}, "run_times": {"this_property": ["r²SCAN+U single point, 139 runs (spin-polarised): from 21 s (40 atoms, 32 k-points) to 62 s (80 atoms, 16 k-points) on 16 vCPUs (AMD EPYC), summing to 94 min.", "PBEsol+U single point, 2 runs (40 atoms, spin-polarised): 11 s (24 k-points) and 21 s (84 k-points) on 16 vCPUs (AMD EPYC).", "PBEsol+U relaxation (40 atoms, 24 k-points, spin-polarised, 6 steps): 18 s on 16 vCPUs (AMD EPYC).", "PBEsol+U single point with band energies, 3 runs (40 atoms, 84 k-points, spin-polarised): from 26 s (bands at 10 k-points) to 64 s (bands at 81 k-points) on 16 vCPUs (AMD EPYC), summing to 2.1 min.", "PBEsol+U DFPT permittivity and Born charges with their ground state (40 atoms, 24 k-points, further k-points of its own for the field's response, spin-polarised): 56 s on 16 vCPUs (AMD EPYC).", "phonopy, phonon spectrum and thermal properties from given force constants (20 atoms): 5 s on 4 vCPUs (AMD EPYC).", "phonopy, phonon density of states from given force constants (20 atoms): 3 s on 4 vCPUs (AMD EPYC).", "phonopy, phonon dispersion from given force constants (20 atoms): 2 s on 4 vCPUs (AMD EPYC).", "Together these used 26 vCPU-hours."]}}